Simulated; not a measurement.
{"formula": "C16H18Cl2N2Pd", "space_group": "P-1", "property": "Bader charges", "method": {"name": "r²SCAN+rVV10, with Bader's analysis of the density", "program": "our DFT code", "known_error": "In our tests on over 100 crystals, our DFT code's and VASP's mean charges of an element differed by 0.01 e in the median, and by about 0.3 e at most, in perchlorates, where our DFT code's match a calculation with all the electrons."}, "notes": ["Sites are numbered by element in the order of the structure's list, and are given only where an element's atoms differ by 0.05 e or more.", "A Bader charge is not an oxidation state: in a salt it's usually smaller, and in an alloy it also counts how the atoms share the space.", "Our own script averages the atoms' charges, and gives any maximum of the density on a bond between two like atoms of a non-metal or metalloid to those atoms.", "The remaining notes are on the crystal's structure and ground state.", "In a crystal of molecules, the gap in r²SCAN+rVV10 was typically 35 to 45% narrower than by G₀W₀ in our tests."], "values": {"mean_charges_e": {"N": -1.21, "H": 0.05, "Pd": 0.77, "C": 0.12, "Cl": -0.57}, "charges_of_unlike_sites_e": {"N1": -1.18, "N2": -1.25, "H1": 0.07, "H2": 0.11, "H3": 0.04, "H4": 0.04, "H5": 0.02, "H6": 0.0, "H7": 0.07, "H8": 0.01, "H9": 0.13, "H10": 0.02, "H11": 0.0, "H12": 0.11, "H13": 0.06, "H14": 0.12, "H15": 0.06, "H16": 0.08, "H17": 0.02, "H18": 0.0, "C1": -0.03, "C2": -0.03, "C3": 0.33, "C4": -0.03, "C5": -0.02, "C6": -0.03, "C7": 0.7, "C8": 0.07, "C9": 0.5, "C10": 0.0, "C11": -0.03, "C12": -0.04, "C13": -0.01, "C14": 0.53, "C15": -0.04, "C16": 0.0}, "mean_basin_volumes_Å3": {"N": 11.7, "H": 6.3, "Pd": 18.8, "C": 10.1, "Cl": 31.5}}, "structure": {"cell": {"a": 8.554, "b": 9.391, "c": 10.313, "alpha": 75.46, "beta": 77.09, "gamma": 82.33}, "sites": [["N", "2i", 0.188, 0.1299, 0.3586], ["N", "2i", 0.3126, 0.1371, 0.5646], ["H", "2i", 0.0419, 0.0216, 0.2886], ["H", "2i", 0.0798, 0.6115, 0.6972], ["H", "2i", 0.0676, 0.2054, 0.1947], ["H", "2i", 0.1185, 0.3937, 0.8841], ["H", "2i", 0.0924, 0.9366, 0.0843], ["H", "2i", 0.1313, 0.1126, -0.0236], ["H", "2i", 0.1184, 0.7336, 0.969], ["H", "2i", 0.2732, 0.96, -0.0377], ["H", "2i", 0.2547, 0.5056, 0.4514], ["H", "2i", 0.3212, 0.9459, 0.1949], ["H", "2i", 0.3311, 0.264, 0.0231], ["H", "2i", 0.3806, 0.5006, 0.6465], ["H", "2i", 0.3891, 0.6516, 0.0181], ["H", "2i", 0.4159, 0.0247, 0.7261], ["H", "2i", 0.4278, 0.4358, 0.2076], ["H", "2i", 0.4746, 0.2539, 0.782], ["H", "2i", 0.4483, 0.1834, 0.1482], ["H", "2i", 0.4801, 0.1188, -0.0029], ["Pd", "2i", 0.2513, 0.9637, 0.509], ["C", "2i", 0.0013, 0.5699, 0.136], ["C", "2i", 0.022, 0.4477, 0.2411], ["C", "2i", 0.1291, 0.1043, 0.2453], ["C", "2i", 0.1331, 0.6421, 0.0546], ["C", "2i", 0.1859, 1.0119, 0.0349], ["C", "2i", 0.1763, 0.3982, 0.2656], ["C", "2i", 0.2066, 0.2614, 0.3684], ["C", "2i", 0.2638, 0.0478, 0.1405], ["C", "2i", 0.272, 0.2696, 0.4848], ["C", "2i", 0.2932, 0.4013, 0.5136], ["C", "2i", 0.2863, 0.5953, 0.0815], ["C", "2i", 0.3081, 0.4748, 0.1877], ["C", "2i", 0.3642, 0.3978, 0.623], ["C", "2i", 0.3839, 0.1336, 0.668], ["C", "2i", 0.3879, 0.1598, 0.074], ["C", "2i", 0.4134, 0.2622, 0.699], ["Cl", "2i", 0.1684, 0.7803, 0.4341], ["Cl", "2i", 0.3283, 0.7893, 0.6913]], "relaxed_in": "r²SCAN+rVV10", "starting_structure": "a measured one from the Crystallography Open Database"}, "ground_state": {"method": "r²SCAN+rVV10", "program": "our DFT code", "energy_above_hull_meV_per_atom": 185, "magnetic_order": "none"}, "notes_on_the_results": {"notes": ["The basins leave out 3% of the cell, where the density is under 0.001 electrons per bohr³.", "The remaining notes are on the crystal's structure and ground state.", "Its volume ends 7% smaller and its cell's c ends 6% shorter than in the measured structure from which it began. The calculation leaves out thermal and zero-point expansion."]}, "run_times": {"this_property": ["Our DFT code, r²SCAN+rVV10 single point with Bader charges (78 atoms, 60 k-points): 89 s on 16 vCPUs (Intel Xeon)."]}}